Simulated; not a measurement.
{"formula": "SrLa3Ni2O8", "space_group": "Amm2", "property": "band gap", "method": {"name": "HSE06, without phonons or spin–orbit coupling", "program": "dft", "known_error": "In our tests on 44 magnetic insulators of 3d metals, HSE06 missed the measured gap, mostly an edge of absorption, by 0.7 eV on average, and was usually too wide."}, "notes": ["The least direct gap is taken within one spin.", "HSE06 can hold up moments and open a false gap in a compound that is really a metal, as many with one d electron or a mixed valence are.", "Coordinates of k are in the reciprocal axes of the conventional cell.", "The remaining notes are on the crystal's structure and ground state.", "r²SCAN+U can choose the wrong magnetic order, or give one to a crystal that really has none."], "caution": "The crystal's structure or ground state is in some doubt; see the notes after the results.", "structure": {"cell": {"a": 5.407, "b": 5.395, "c": 12.693}, "sites": [["Sr", "2a", 0, 0, 0], ["La", "2a", 0, 0, 0.2788], ["La", "2b", 0.5, 0, 0.5038], ["La", "2b", 0.5, 0, 0.7817], ["Ni", "2a", 0, 0, 0.6381], ["Ni", "2b", 0.5, 0, 0.1363], ["O", "2a", 0, 0, 0.4677], ["O", "2a", 0, 0, 0.8055], ["O", "2b", 0.5, 0, 0.3199], ["O", "2b", 0.5, 0, 0.9667], ["O", "8f", 0.2581, 0.2473, 0.1441]], "relaxed_in": "r²SCAN+U (U = 2.4 eV on Ni)", "starting_structure": "a calculated one from the Alexandria database"}, "values": {"band_gap_eV": 1.38, "gap_type": "indirect", "valence_top_at": "zone-boundary point k = (0, 0.5, 0.5)", "conduction_bottom_at": "zone-boundary point k = (0.5, 0.5, 0.5)", "least_direct_gap_eV": 1.57, "least_direct_gap_at": "zone-boundary point k = (0, 0.5, 0.5)", "sizes_of_the_largest_moments_within_atomic_spheres_μB": {"Ni": 1.59, "O": 0.1}}, "ground_state": {"method": "r²SCAN+U", "program": "dft", "energy_above_hull_meV_per_atom": 0, "band_gap_eV": 0.58, "magnetic_order": "ferromagnetic", "kind_of_order_is_decided_in_this_method": false}, "notes_on_the_results": {"notes": ["Both edges belong to the majority spin.", "The remaining notes are on the crystal's structure and ground state.", "The magnetic order is undecided, since the lowest states are too close to rank with confidence."]}, "run_times": {"this_property": ["HSE06 single point with band energies (14 atoms, 36 k-points, bands at 8 k-points, spin-polarised): 65 s on 16 vCPUs (AMD EPYC)."]}}